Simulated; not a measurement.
{"formula": "Ti6WCo5", "space_group": "Cmmm", "property": "magnetocrystalline anisotropy and orbital moments", "method": {"name": "r²SCAN with spin–orbit coupling, in the projected form, by second variation, summed by tetrahedra", "program": "dft", "known_error": "On 20 ferromagnetic metals in our tests, given their measured structures and orders, it had the measured easy direction for 16 and the anisotropy constant within a factor of two for 10, but another order can reverse its sign. r²SCAN has no unique form for spins that can tilt. On 60 random magnets with small cells, in the DFT code but with smearing, older PAW data and coarser k-meshes, the spin–orbit part in its multicollinear form, which we trust less, differed from the projected form's by a median of 21%, and had the other sign for 6. In the projected form, second variation came within 10% of self-consistent runs for 56 of the 58 of those that had both."}, "notes": ["The anisotropy field is 2K/M, the magnetic hardness is √(K/μ₀M²), and the bound on the energy product is for a coercivity as large as that field.", "With so heavy an element, second variation can be a third off a self-consistent result.", "The anisotropy is for 0 K, and includes the dipolar energy. We haven't tested the orbital moments against measurements.", "An element's sites are numbered as they come in the structure.", "The remaining notes are on the crystal's structure and ground state.", "r²SCAN puts the magnetic metals Cr, Fe and Co too low in energy beside many of their compounds, so one that has been made can seem unstable, most of all where that element is among its competing phases.", "r²SCAN can give a metal moments that are too large, or that the real one lacks, and can choose the wrong order."], "values": {"anisotropy_constant_MJ_per_m3": 0.24, "anisotropy_energy_meV_per_magnetic_atom": 0.049, "easy_axis": "b", "hard_axis": "c", "direction_is_clear_of_the_k_point_error": true, "anisotropy_field_T": 2.7, "magnetic_hardness_parameter": 2.49, "bound_on_the_energy_product_kJ_per_m3": 10, "spin_magnetisation_T": 0.22, "orbital_moments_μB": {"spins along b": {"Ti1": -0.023, "Ti2": -0.013, "W": -0.008, "Co1": 0.047, "Co2": 0.046, "Co3": 0.043}, "spins along a": {"Ti1": -0.012, "Ti2": -0.018, "W": -0.011, "Co1": 0.048, "Co2": 0.046, "Co3": 0.044}}}, "structure": {"cell": {"a": 4.275, "b": 12.798, "c": 6.036}, "sites": [["Ti", "4k", 0, 0, 0.2542], ["Ti", "8n", 0, 0.3318, 0.2515], ["W", "2b", 0.5, 0, 0], ["Co", "2c", 0.5, 0, 0.5], ["Co", "4i", 0, 0.1689, 0], ["Co", "4j", 0, 0.1672, 0.5]], "relaxed_in": "r²SCAN", "starting_structure": "a guess, made by putting other elements into a known structure and scaling its cell"}, "ground_state": {"method": "r²SCAN", "program": "dft", "energy_above_hull_meV_per_atom": 34, "magnetic_order": "ferromagnetic"}, "notes_on_the_results": {"notes": ["Spin–orbit coupling is added to the collinear state by second variation. In r²SCAN the spin moments within atomic spheres are Ti1 −0.29, Ti2 −0.34, W 0.04, Co1 1.28, Co2 1.32, Co3 1.35 μB. The magnetic atoms are taken to be those of Co1, Co2 and Co3.", "The easiest direction is b. Spins along a cost 0.049 meV per magnetic atom more, and along c, the hardest, 0.107. The barrier between the first two is K = 0.238 MJ/m³, to within about 0.039 from the k-points and how they are summed.", "In meV per magnetic atom, the energy along a less that along b is made of +0.054 from spin–orbit coupling in second variation with smearing, −0.004 from removing the smearing and +0.000 from the dipolar fields between the atoms (without a sample's shape). Half the change in each element's spin–orbit energy is Ti +0.001, W +0.056, Co −0.004. That splits what two elements cause together equally between them, and would add up to the first part if second order were exact.", "Orbital moments are means over a site's atoms, projected on orthogonalised (Löwdin) atomic orbitals, in second variation, and positive where parallel to the atom's spin.", "The dipolar part is summed over the spin density of the run without spin–orbit coupling. It leaves out each atom's field on itself, taking an atom to be all the points that lie nearest to it.", "In its projected form, r²SCAN sees the spin density only along the direction that is being tested, so a tilt of the spins away from that direction has no exchange field.", "The finest k-mesh has 8,100 points. The directions' energies are summed on it by tetrahedra, which have no smearing but converge more slowly with the k-mesh. The density, the spin and orbital moments and the elements' shares have a Gaussian smearing of 0.1 eV. The PAW data and the cutoff, of 561 eV, are the defaults of the DFT code."]}, "run_times": {"this_property": ["r²SCAN single point (12 atoms, 300 k-points, spin-polarised): 51 s on 8 vCPUs (Intel Xeon).", "NumPy and SciPy, dipolar sum over the spin density: 8 s on 8 vCPUs (Intel Xeon).", "r²SCAN single point with force-theorem magnetic anisotropy, continued from the converged state, 2 runs (12 atoms, 300 k-points, spin-polarised): 9.2 min (2,400-point k-mesh for the non-self-consistent bands) and 24 min (8,100-point k-mesh for the non-self-consistent bands) on 8 vCPUs (Intel Xeon).", "Together these used 4.5 vCPU-hours."]}}